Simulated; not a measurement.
{"formula": "C9H13ClN2O6", "space_group": "P2_1", "property": "electric field gradients and quadrupole couplings", "method": {"name": "r²SCAN+rVV10", "program": "dft", "known_error": "In our tests on 74 crystals, 83 quadrupole couplings of various elements lay typically 10% from the measured ones, and within 25% four times in five, though small ones can be far off."}, "notes": ["The gradients are for atoms at rest. Vzz is the tensor's principal value of largest size. A coupling is the size of eQVzz/h, for the isotope's tabulated quadrupole moment Q (Stone, IAEA, INDC(NDS)-0833, 2021). A site's number counts its element's sites in the structure's order.", "Our tests had no ²H, and no ¹⁴N in a molecule. Where water or a CH₃, NH₃ or NH₄ group turns, a measured coupling is an average, and can be far smaller.", "The remaining notes are on the crystal's structure and ground state.", "In a crystal of molecules, the gap in r²SCAN+rVV10 was typically 35 to 45% narrower than by G₀W₀ in our tests."], "caution": "Some of these results are doubtful; see the notes after them.", "values": {"sites": {"C1": {"Vzz_1e21_V_per_m2": 3.66, "asymmetry": 0.65}, "C2": {"Vzz_1e21_V_per_m2": 3.39, "asymmetry": 0.31}, "C3": {"Vzz_1e21_V_per_m2": 3.0, "asymmetry": 0.02}, "C4": {"Vzz_1e21_V_per_m2": 3.11, "asymmetry": 0.27}, "C5": {"Vzz_1e21_V_per_m2": 3.21, "asymmetry": 0.29}, "C6": {"Vzz_1e21_V_per_m2": 2.97, "asymmetry": 0.52}, "C7": {"Vzz_1e21_V_per_m2": -3.09, "asymmetry": 0.74}, "C8": {"Vzz_1e21_V_per_m2": 3.2, "asymmetry": 0.11}, "C9": {"Vzz_1e21_V_per_m2": 3.41, "asymmetry": 0.25}, "H1": {"Vzz_1e21_V_per_m2": 2.86, "asymmetry": 0.02, "isotope": "2H", "quadrupole_coupling_size_MHz": 0.198, "highest_NQR_line_MHz": 0.149}, "H2": {"Vzz_1e21_V_per_m2": 2.64, "asymmetry": 0.04, "isotope": "2H", "quadrupole_coupling_size_MHz": 0.183, "highest_NQR_line_MHz": 0.139}, "H3": {"Vzz_1e21_V_per_m2": 2.84, "asymmetry": 0.07, "isotope": "2H", "quadrupole_coupling_size_MHz": 0.196, "highest_NQR_line_MHz": 0.15}, "H4": {"Vzz_1e21_V_per_m2": 2.88, "asymmetry": 0.03, "isotope": "2H", "quadrupole_coupling_size_MHz": 0.199, "highest_NQR_line_MHz": 0.151}, "H5": {"Vzz_1e21_V_per_m2": 2.13, "asymmetry": 0.14, "isotope": "2H", "quadrupole_coupling_size_MHz": 0.147, "highest_NQR_line_MHz": 0.115}, "H6": {"Vzz_1e21_V_per_m2": 2.61, "asymmetry": 0.03, "isotope": "2H", "quadrupole_coupling_size_MHz": 0.18, "highest_NQR_line_MHz": 0.136}, "H7": {"Vzz_1e21_V_per_m2": 2.88, "asymmetry": 0.01, "isotope": "2H", "quadrupole_coupling_size_MHz": 0.199, "highest_NQR_line_MHz": 0.15}, "H8": {"Vzz_1e21_V_per_m2": 3.7, "asymmetry": 0.11, "isotope": "2H", "quadrupole_coupling_size_MHz": 0.255, "highest_NQR_line_MHz": 0.199}, "H9": {"Vzz_1e21_V_per_m2": 4.04, "asymmetry": 0.11, "isotope": "2H", "quadrupole_coupling_size_MHz": 0.279, "highest_NQR_line_MHz": 0.217}, "H10": {"Vzz_1e21_V_per_m2": 2.51, "asymmetry": 0.02, "isotope": "2H", "quadrupole_coupling_size_MHz": 0.174, "highest_NQR_line_MHz": 0.131}, "H11": {"Vzz_1e21_V_per_m2": 2.85, "asymmetry": 0.06, "isotope": "2H", "quadrupole_coupling_size_MHz": 0.197, "highest_NQR_line_MHz": 0.151}, "H12": {"Vzz_1e21_V_per_m2": 3.45, "asymmetry": 0.16, "isotope": "2H", "quadrupole_coupling_size_MHz": 0.239, "highest_NQR_line_MHz": 0.189}, "H13": {"Vzz_1e21_V_per_m2": 2.87, "asymmetry": 0.03, "isotope": "2H", "quadrupole_coupling_size_MHz": 0.199, "highest_NQR_line_MHz": 0.15}, "O1": {"Vzz_1e21_V_per_m2": -14.2, "asymmetry": 0.13, "isotope": "17O", "quadrupole_coupling_size_MHz": 8.82, "highest_NQR_line_MHz": 2.64}, "O2": {"Vzz_1e21_V_per_m2": 12.1, "asymmetry": 0.12, "isotope": "17O", "quadrupole_coupling_size_MHz": 7.47, "highest_NQR_line_MHz": 2.23}, "O3": {"Vzz_1e21_V_per_m2": -22.3, "asymmetry": 0.64, "isotope": "17O", "quadrupole_coupling_size_MHz": 13.8, "highest_NQR_line_MHz": 3.88}, "O4": {"Vzz_1e21_V_per_m2": -14.4, "asymmetry": 0.78, "isotope": "17O", "quadrupole_coupling_size_MHz": 8.94, "highest_NQR_line_MHz": 2.45}, "O5": {"Vzz_1e21_V_per_m2": -16.6, "asymmetry": 0.97, "isotope": "17O", "quadrupole_coupling_size_MHz": 10.2, "highest_NQR_line_MHz": 2.72}, "O6": {"Vzz_1e21_V_per_m2": -21.4, "asymmetry": 0.76, "isotope": "17O", "quadrupole_coupling_size_MHz": 13.2, "highest_NQR_line_MHz": 3.64}, "N1": {"Vzz_1e21_V_per_m2": 2.36, "asymmetry": 0.1, "isotope": "14N", "quadrupole_coupling_size_MHz": 1.17, "highest_NQR_line_MHz": 0.905}, "N2": {"Vzz_1e21_V_per_m2": -2.65, "asymmetry": 0.02, "isotope": "14N", "quadrupole_coupling_size_MHz": 1.31, "highest_NQR_line_MHz": 0.989}, "Cl": {"Vzz_1e21_V_per_m2": 1.63, "asymmetry": 0.94, "Vzz_axis": "at 27° to the line to its nearest atom, an H", "isotope": "35Cl", "quadrupole_coupling_size_MHz": 3.21, "highest_NQR_line_MHz": 1.83}}}, "structure": {"cell": {"a": 7.897, "b": 4.912, "c": 15.701, "beta": 104.48}, "sites": [["C", "2a", 0.0114, 0, 0.1655], ["C", "2a", 0.0913, 0.2379, 0.8552], ["C", "2a", 0.1648, 0.1133, 0.6734], ["C", "2a", 0.1685, 0.1474, 0.5865], ["C", "2a", 0.266, 0.2803, 0.7387], ["C", "2a", 0.2706, 0.2343, 0.8342], ["C", "2a", 0.275, 0.3503, 0.5659], ["C", "2a", 0.373, 0.4795, 0.7162], ["C", "2a", 0.3785, 0.5168, 0.6295], ["H", "2a", 0.0022, 0.1601, 0.9655], ["H", "2a", 0.0123, 0.0707, 0.8209], ["H", "2a", 0.084, -0.0465, 0.6901], ["H", "2a", 0.0926, 0.0192, 0.5348], ["H", "2a", 0.1738, 0.188, 0.2576], ["H", "2a", 0.1851, 0.3456, 0.9882], ["H", "2a", 0.1932, 0.01, 0.9678], ["H", "2a", 0.3041, 0.5397, 0.2144], ["H", "2a", 0.3153, 0.55, 0.3164], ["H", "2a", 0.3529, 0.3917, 0.8738], ["H", "2a", 0.4525, 0.6081, 0.7667], ["H", "2a", 0.4649, -0.0056, 0.8834], ["H", "2a", 0.4608, 0.6714, 0.6116], ["O", "2a", 0.0123, 0.1697, 0.1091], ["O", "2a", 0.0973, 0.018, 0.2482], ["O", "2a", 0.1855, 0.236, 0.4193], ["O", "2a", 0.3064, 0.43, 0.2665], ["O", "2a", 0.338, 0.9712, 0.8616], ["O", "2a", 0.3674, 0.5711, 0.4552], ["N", "2a", 0.121, 0.1851, 0.9504], ["N", "2a", 0.2766, 0.3876, 0.4742], ["Cl", "2a", 0.2939, 0.6807, 0.0785]], "relaxed_in": "r²SCAN+rVV10", "starting_structure": "a measured one from the Crystallography Open Database"}, "ground_state": {"method": "r²SCAN+rVV10", "program": "dft", "energy_above_hull_meV_per_atom": 270, "magnetic_order": "none"}, "notes_on_the_results": {"notes": ["By Löwdin's projections, Cl's p orbital along the axis of Vzz holds 1.85 electrons, and the two across it 1.90 each on average. These counts move charge from anions to cations, so they compare only between sites with like neighbours, and to about 0.03 electron. In our tests an imbalance of under 0.2 electron followed the gradient poorly.", "Where the asymmetry is near 1, Vzz's sign and axis say little.", "The remaining notes are on the crystal's structure and ground state.", "Its volume ends 6% smaller than in the measured structure from which it began. The calculation leaves out thermal and zero-point expansion."]}, "run_times": {"this_property": ["r²SCAN+rVV10 single point with electric field gradients (62 atoms, 64 k-points): 36 s on 16 vCPUs (AMD EPYC).", "r²SCAN+rVV10 single point (62 atoms, 64 k-points): 47 s on 16 vCPUs (AMD EPYC).", "Together these used 22 vCPU-minutes."]}}